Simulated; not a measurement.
{"formula": "BaZnSn2F8", "space_group": "P-1", "property": "band gap", "method": {"name": "HSE06, without phonons or spin–orbit coupling, but for the values that name the coupling", "program": "dft", "known_error": "In our tests on ten ionic halides to which it gave 4 to 6 eV, HSE06 was 1.1 to 2.6 eV narrower than the measured band gap."}, "notes": ["The change that spin–orbit coupling makes to the gap is from HSE06 made self-consistent with it.", "Coordinates of k are in the reciprocal axes of the conventional cell."], "caution": "The crystal's structure or ground state is in some doubt; see the notes after the results.", "values": {"band_gap_eV": 4.62, "gap_type": "indirect", "valence_top_at": "zone-boundary point k = (0.5, −0.5, 0)", "conduction_bottom_at": "zone-boundary point k = (0, 0.5, 0)", "least_direct_gap_eV": 4.71, "least_direct_gap_at": "zone-boundary point k = (0.5, 0, 0)", "band_gap_with_spin_orbit_eV": 4.61, "least_direct_gap_with_spin_orbit_eV": 4.69}, "structure": {"cell": {"a": 4.446, "b": 6.038, "c": 7.099, "alpha": 93.69, "beta": 75.26, "gamma": 91.35}, "sites": [["Ba", "1a", 0, 0, 0], ["Zn", "1b", 0, 0, 0.5], ["Sn", "2i", 0.3939, 0.5768, 0.2871], ["F", "2i", 0.0586, 0.766, 0.6608], ["F", "2i", 0.0573, 0.2865, 0.7211], ["F", "2i", 0.4212, 0.9409, 0.3227], ["F", "2i", 0.4898, 0.2873, 1.0001]], "relaxed_in": "r²SCAN+rVV10", "starting_structure": "a calculated one from the Alexandria database"}, "ground_state": {"method": "r²SCAN+rVV10", "program": "dft", "energy_above_hull_meV_per_atom": 72, "band_gap_eV": 3.85, "band_gap_with_spin_orbit_eV": 3.83, "magnetic_order": "none"}, "notes_on_the_results": {"notes": ["The remaining notes are on the crystal's structure and ground state.", "The crystal's relaxation moved far from the starting structure."]}, "run_times": {"this_property": ["HSE06 single point with band energies, 2 runs (12 atoms): 13 s (24 k-points, bands at 2 k-points) and 19 s (32 k-points, bands at 4 k-points) on 16 vCPUs (AMD EPYC).", "HSE06+SOC single point with band energies (12 atoms, 24 k-points, bands at 2 k-points): 1.8 min on 16 vCPUs (AMD EPYC).", "Together these used 38 vCPU-minutes."]}}